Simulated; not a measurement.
{"formula": "C14H8Cl2N2O2", "space_group": "P2_1/c", "property": "orbital make-up of the electronic states", "method": {"name": "r²SCAN+rVV10, with Löwdin's projections of the states", "program": "our DFT code", "known_error": "In our tests on 61 crystals, our DFT code and VASP agreed within 0.05 eV on a centre and 1 point on a share nine times in ten, but another choice of orbitals often changes a share by 10 to 60% of itself, and typically moves a centre by 0.1 eV, or by 0.3 for an early metal's d and 0.7 for a metal's p."}, "notes": ["Our DFT code projects the states on free atoms' orbitals, made orthogonal by Löwdin's method, and our own script averages over energy, so counts and shares are approximate.", "A shell's centre is the mean energy of the middle 80% of its filled states, over all its element's atoms, and its marks are the means around their 10% and 90% points. Its count includes its share of the bonds, so a formally empty shell has one too.", "What a shell has below the lowest energy that is counted, as in the 2s bands of N, O and F, is left out, so its count can be short.", "Energies are from the valence-band top, and states are counted down to −12 eV. A shell may have gaps between its marks, so its centre is a mean and needn't be a level. Weight in a distant band can pull a mark far out, and the centre too.", "The shares of the highest filled and the lowest empty state are means over any states that are degenerate with them. Those within 0.3 eV can differ, since a flatter band nearby can outweigh that state.", "The rest of the states lies in shells that aren't named, such as most elements' outer s, or in no orbital, as between the atoms.", "The remaining notes are on the crystal's structure and ground state.", "In a crystal of molecules, the gap in r²SCAN+rVV10 was typically 35 to 45% narrower than by G₀W₀ in our tests."], "structure": {"cell": {"a": 12.559, "b": 3.728, "c": 16.361, "beta": 125.99}, "sites": [["C", "4e", 0.1244, 0.1847, 0.4595], ["C", "4e", 0.1261, 0.1061, 0.3777], ["C", "4e", 0.2229, 0.0744, 0.1285], ["C", "4e", 0.2337, 0.1494, 0.0453], ["C", "4e", 0.2367, 0.1867, 0.381], ["C", "4e", 0.3442, 0.065, 0.049], ["C", "4e", 0.3458, 0.1504, 0.9666], ["H", "4e", 0.0391, 0.1198, 0.4576], ["H", "4e", 0.0416, -0.0228, 0.3118], ["H", "4e", 0.2405, 0.1257, 0.318], ["H", "4e", 0.4283, 0.568, 0.6138], ["O", "4e", 0.1319, 0.1481, 0.1305], ["N", "4e", 0.4532, 0.0827, 0.9625], ["Cl", "4e", 0.3619, 0.6518, 0.7357]], "relaxed_in": "r²SCAN+rVV10", "starting_structure": "a measured one from the Crystallography Open Database"}, "values": {"filled_shells": {"C 2p": {"electrons_per_atom": 2.6, "centre_eV": -5.17, "lower_mark_eV": -9.7, "upper_mark_eV": -1.4}, "H 1s": {"electrons_per_atom": 0.7, "centre_eV": -5.94, "lower_mark_eV": -9.9, "upper_mark_eV": -3.5}, "O 2p": {"electrons_per_atom": 4.5, "centre_eV": -4.48, "lower_mark_eV": -7.5, "upper_mark_eV": -1.7}, "N 2p": {"electrons_per_atom": 3.1, "centre_eV": -4.09, "lower_mark_eV": -8.3, "upper_mark_eV": 0.0}, "Cl 3p": {"electrons_per_atom": 5.1, "centre_eV": -3.05, "lower_mark_eV": -7.0, "upper_mark_eV": -1.8}}, "shares_within_0.3_eV_of_the_valence_band_top_percent": {"N 2p": 67, "C 2p": 10, "Cl 3p": 1, "O 2p": 1, "H 1s": 1, "the rest": 20}, "shares_within_0.3_eV_of_the_conduction_band_bottom_percent": {"C 2p": 51, "N 2p": 44, "O 2p": 2, "the rest": 3}, "shares_of_the_highest_filled_state_percent": {"N 2p": 68, "C 2p": 10, "O 2p": 1, "Cl 3p": 1, "H 1s": 1, "the rest": 20}, "shares_of_the_lowest_empty_state_percent": {"C 2p": 49, "N 2p": 43, "O 2p": 4, "Cl 3p": 1, "the rest": 4}}, "ground_state": {"method": "r²SCAN+rVV10", "program": "our DFT code", "energy_above_hull_meV_per_atom": 362, "magnetic_order": "none"}, "notes_on_the_results": {"notes": ["The remaining notes are on the crystal's structure and ground state.", "Its volume ends 8% smaller than in the measured structure from which it began. The calculation leaves out thermal and zero-point expansion."]}, "run_times": {"this_property": ["Our DFT code, r²SCAN+rVV10 single point with density of states (56 atoms, 63 k-points, 375-point k-mesh for the density of states): 82 s on 16 vCPUs (AMD EPYC)."]}}